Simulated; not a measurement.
{"property": "charge levels of a point defect", "host": "rutile GeO₂", "formula": "GeO2", "space_group": "P4_2/mnm", "defect": "As on a site of Ge", "symbol": "As_Ge", "method": "The defects' values and the gaps are calculated by DFT, and not measured. The main ones are the hybrid HSE06's, with PBE0's and r²SCAN's beside them where those were obtained. The program is the DFT code, a plane-wave PAW code, at 420 eV, with one mean-value k-point in each supercell. In every functional the cell is held at r²SCAN's lattice, and the host's sites and the distances between them are r²SCAN's. At each charge r²SCAN relaxed many starts in the small cell (sites, bonds made or broken, spins and random moves), and the best of those in the main cell. HSE06 then relaxed the best few at the charges that might be stable, with further starts where a carrier might settle on one atom. PBE0, whose gap is wider, relaxed HSE06's lowest states again. Charged cells have Kumagai and Oba's correction (Phys. Rev. B 89, 195205), by our own code, with the static permittivity. Band edges are the perfect crystal's in the same functional, a hybrid's from a coarse mesh plus r²SCAN's change to a fine one, and they aren't shifted to the measured gap. As a check of the size, r²SCAN's lowest structures were relaxed again in the large cell. There is no spin–orbit coupling, dispersion term or vibrational energy. Each run's spin is collinear and fixed. Open shells with no net spin were tried only on dangling bonds in a covalent crystal, or where some moments had turned over by themselves. Holes on separate anions were mostly tried only with parallel spins, so their net spin is undecided.", "known_error": "Against 60 measured levels of pairs, most of them in Si and none a deep one in an oxide, this method's HSE06 missed by 0.09 eV on average and by at most 0.42, so close levels or spins may be in the wrong order, and 14 of the 60 came out metastable or at or beyond a band's edge. Against 18 measured binding energies HSE06 missed by 0.21 eV on average and by at most 0.74, nearly always binding too strongly. Other functionals' values weren't checked against measurements. Levels in wide-gap oxides and nitrides are probably less sure, since they move with the share of exact exchange. The large cell moved about 95% of r²SCAN's levels and bindings by 0.09 eV or less, though it tends to move a layered host's further. Searching 61 defects again, with three times the random moves, found a lower state in HSE06 for 5 of them, by 0.2 to 0.5 eV, and at 7 of 183 stable charges.", "definitions": "Each charge has the lowest sites, shape and spin that were found for it, so a level may join states on unlike sites. Levels are thermodynamic. Stable charges, structures and unlabelled values are HSE06's. A level at or just beyond an edge is of a localised state, and may lie inside the real gap, above all where HSE06's is too narrow. Another functional's values are for the same charges, from its own valence band, and may lie outside its own gap. They're left out where no such state was obtained in it, or its lowest isn't counted. A state isn't counted if a carrier has over 30% of its weight spread on the far half of the atoms, so shallow, hydrogen-like levels are missing, and such a donor or acceptor shows as charged across the gap. Nor is one in which the host breaks down at an extreme charge, by joining its anions with more holes than the parts bring or by further atoms leaving their sites, though most that have a milder charge's shape do count, as do most pairs with v_O at +2. Such states weren't searched in full. A state's energy is its cell's less the perfect cell's, with its electrons exchanged at the valence band's top and no reservoir for its atoms. Its nearest atoms are in Å from its middle. An atom's moment is the spin in its share of the cell, which can be a neighbour's dangling bond's. A small v is a vacancy.", "notes_with_values_in_HSE06_unless_they_name_another_method": [], "band_gap_eV": {"HSE06": 3.74, "PBE0": 4.47, "r2SCAN": 2.52}, "stable_charges_in_HSE06": [1, -1], "charge_transition_levels": [{"transition": "(+1/-1)", "above_valence_band_eV": {"HSE06": 3.61, "PBE0": 4.0, "r2SCAN": 2.68, "r2SCAN_in_the_large_cell": 2.64}, "below_conduction_band_in_HSE06_eV": 0.13}], "levels_of_metastable_charges_between": [{"transition": "(0/-1)", "above_valence_band_eV": {"HSE06": 3.42, "PBE0": 3.81, "r2SCAN": 2.59}, "below_conduction_band_in_HSE06_eV": 0.32}], "states": [{"method": "HSE06", "charge": 1, "stable_for_fermi_levels_eV": [0.0, 3.61], "net_spin_μB": 0, "structure": "One As lies on a 6-fold site of Ge, with 6 O at 1.83 to 1.86 Å.", "energy_eV": {"HSE06": -561.726}, "of_which_Kumagai_Oba_correction_eV": 0.154, "nearest_atoms": ["As 0.00 0.00 0.00", "O -0.84 0.84 -1.39", "O -0.84 0.84 1.39", "O 0.84 -0.84 -1.39", "O 0.84 -0.84 1.39", "O -1.31 -1.31 0.00", "O 1.31 1.31 0.00"]}, {"method": "HSE06", "charge": 0, "stable_for_fermi_levels_eV": null, "net_spin_μB": 1, "structure": "One As lies on a 6-fold site of Ge, with 6 O at 1.93 to 1.96 Å. Its largest moments, in μB, are 0.28 on As, 0.10 on O, 0.10 on O, 0.10 on O and 0.10 on O.", "energy_eV": {"HSE06": -557.926}, "of_which_Kumagai_Oba_correction_eV": 0}, {"method": "HSE06", "charge": -1, "stable_for_fermi_levels_eV": [3.61, 3.74], "net_spin_μB": 0, "structure": "One As lies on a 6-fold site of Ge, with 6 O at 2.03 to 2.05 Å.", "energy_eV": {"HSE06": -554.504}, "of_which_Kumagai_Oba_correction_eV": 0.098, "nearest_atoms": ["As 0.00 0.00 0.00", "O -1.44 1.44 0.00", "O -0.90 -0.90 1.59", "O -0.90 -0.90 -1.60", "O 0.90 0.90 1.59", "O 0.90 0.90 -1.60", "O 1.45 -1.45 0.00"]}], "search": {"charges_tried": [-3, -2, -1, 0, 1], "r2SCAN_relaxations_in_the_small_cell": 227, "r2SCAN_relaxations_in_the_main_cell": 5, "HSE06_relaxations": 3}, "host_crystal": {"lattice": "relaxed in r²SCAN", "primitive_cell_Å": ["0.0000 0.0000 2.8698", "4.4105 0.0000 0.0000", "0.0000 4.4105 0.0000"], "atoms_Å": ["Ge 0.0000 0.0000 0.0000", "Ge 2.2052 2.2052 1.4349", "O 1.3496 1.3496 0.0000", "O 3.0609 3.0609 0.0000", "O 0.8556 3.5549 1.4349", "O 3.5549 0.8556 1.4349"], "static_permittivity_in_r2SCAN_xx_yy_zz": [14.1, 14.1, 10.4], "supercells": {"small": {"atoms": 84, "nearest_image_Å": 9.7}, "main": {"atoms": 144, "nearest_image_Å": 12.3, "matrix": [[3, 0, 2], [-3, 2, 0], [-3, 0, 2]], "k_point": [0.23, -0.23, 0.25]}, "large": {"atoms": 360, "nearest_image_Å": 16.4}}}, "run_times": ["search of many r²SCAN relaxations, four at a time, in the small cell, 5 runs (84 atoms): 378 to 866 s each on 16 vCPUs (AMD EPYC).", "r²SCAN relaxation, in the main cell, 6 runs: 38 to 100 s each on 8 vCPUs (AMD EPYC).", "HSE06 band edges, in the primitive cell (6 atoms): 9 s on 32 vCPUs (AMD EPYC).", "r²SCAN band edges, in the primitive cell, 2 runs (6 atoms): 5 to 11 s each on 32 vCPUs (AMD EPYC).", "HSE06 relaxation, in the main cell, 4 runs: 5 to 9 s each on one H100.", "r²SCAN relaxation, in the large cell, 4 runs: 5 to 12 s each on one H100.", "PBE0 relaxation, in the main cell, 4 runs: 5 to 8 s each on one H100.", "PBE0 band edges, in the primitive cell (6 atoms): 12 s on 32 vCPUs (AMD EPYC)."]}